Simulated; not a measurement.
{"formula": "BaZrAs2", "space_group": "R-3m", "property": "band gap", "method": {"name": "HSE06, without phonons or spin–orbit coupling", "program": "dft", "known_error": "In our tests HSE06 closed several narrow gaps, of up to 0.3 eV, and an optical one of 0.75 eV. A zero can also be false where the real crystal has a lower symmetry."}, "structure": {"cell": {"a": 4.084, "c": 22.149}, "sites": [["Ba", "3a", 0, 0, 0], ["Zr", "3b", 0, 0, 0.5], ["As", "6c", 0, 0, 0.2334]], "relaxed_in": "r²SCAN+rVV10", "starting_structure": "a calculated one from the Alexandria database"}, "values": {"band_gap_eV": 0.0}, "ground_state": {"method": "r²SCAN+rVV10", "program": "dft", "energy_above_hull_meV_per_atom": 0, "band_gap_eV": 0.0, "magnetic_order": "none"}, "run_times": {"this_property": ["HSE06 single point with band energies (4 atoms, 196 k-points, bands at 1 k-point): 16 s on 16 vCPUs (AMD EPYC)."]}}